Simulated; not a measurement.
{"formula": "BaPd2Ga", "space_group": "P6_3/mmc", "property": "Bader charges", "method": {"name": "r²SCAN, with Bader's analysis of the density", "program": "our DFT code", "known_error": "In our tests on over 100 crystals, our DFT code's and VASP's mean charges of an element differed by 0.01 e in the median, and by about 0.3 e at most, in perchlorates, where our DFT code's match a calculation with all the electrons."}, "notes": ["A Bader charge is not an oxidation state: in a salt it's usually smaller, and in an alloy it also counts how the atoms share the space.", "Our own script averages the atoms' charges, and gives any maximum of the density on a bond between two like atoms of a non-metal or metalloid to those atoms.", "Electrons between the atoms, as in an electride, count as an atom's unless the density has a maximum there."], "values": {"mean_charges_e": {"Ba": 1.26, "Pd": -0.73, "Ga": 0.2}, "mean_basin_volumes_Å3": {"Ba": 28.6, "Pd": 23.4, "Ga": 19.2}}, "structure": {"cell": {"a": 4.423, "c": 11.172}, "sites": [["Ba", "2c", "1/3", "2/3", 0.25], ["Pd", "4f", "1/3", "2/3", 0.5442], ["Ga", "2a", 0, 0, 0]], "relaxed_in": "r²SCAN", "starting_structure": "a calculated one from the Alexandria database"}, "ground_state": {"method": "r²SCAN", "program": "our DFT code", "energy_above_hull_meV_per_atom": 23, "magnetic_order": "none"}, "notes_on_the_results": {"notes": ["The remaining notes are on the crystal's structure and ground state.", "The crystal lies 23 meV per atom above another structure of this formula, one from Alexandria in space group Pmmn."]}, "run_times": {"this_property": ["Our DFT code, r²SCAN single point with Bader charges (8 atoms, 605 k-points): 18 s on 4 vCPUs (Intel Xeon)."]}}